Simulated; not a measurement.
{"formula": "C10H18FN7STe", "space_group": "P-1", "property": "orbital make-up of the electronic states", "method": {"name": "r²SCAN+rVV10, with Löwdin's projections of the states", "program": "our DFT code", "known_error": "In our tests on 61 crystals, our DFT code and VASP agreed within 0.05 eV on a centre and 1 point on a share nine times in ten, but another choice of orbitals often changes a share by 10 to 60% of itself, and typically moves a centre by 0.1 eV, or by 0.3 for an early metal's d and 0.7 for a metal's p."}, "notes": ["Our DFT code projects the states on free atoms' orbitals, made orthogonal by Löwdin's method, and our own script averages over energy, so counts and shares are approximate.", "A shell's centre is the mean energy of the middle 80% of its filled states, over all its element's atoms, and its marks are the means around their 10% and 90% points. Its count includes its share of the bonds, so a formally empty shell has one too.", "Energies are from the valence-band top, and states are counted down to −12 eV, or −17 for Te 5s. A shell may have gaps between its marks, so its centre is a mean and needn't be a level. Weight in a distant band can pull a mark far out, and the centre too.", "The shares of the highest filled and the lowest empty state are means over any states that are degenerate with them. Those within 0.3 eV can differ, since a flatter band nearby can outweigh that state.", "The rest of the states lies in shells that aren't named, such as most elements' outer s, or in no orbital, as between the atoms.", "These states are calculated without spin–orbit coupling, which would split Te 5p.", "The remaining notes are on the crystal's structure and ground state.", "In a crystal of molecules, the gap in r²SCAN+rVV10 was typically 35 to 45% narrower than by G₀W₀ in our tests."], "caution": "Some of these results are doubtful; see the notes after them.", "values": {"filled_shells": {"C 2p": {"electrons_per_atom": 2.8, "centre_eV": -5.26, "lower_mark_eV": -9.1, "upper_mark_eV": -2.9}, "H 1s": {"electrons_per_atom": 0.7, "centre_eV": -5.32, "lower_mark_eV": -9.7, "upper_mark_eV": -2.6}, "N 2p": {"electrons_per_atom": 3.5, "centre_eV": -3.73, "lower_mark_eV": -7.9, "upper_mark_eV": -0.6}, "Te 5s": {"electrons_per_atom": 1.7, "centre_eV": -9.04, "lower_mark_eV": -12.5, "upper_mark_eV": -2.1}, "Te 5p": {"electrons_per_atom": 2.9, "centre_eV": -2.32, "lower_mark_eV": -5.9, "upper_mark_eV": -0.1}, "S 3p": {"electrons_per_atom": 2.7, "centre_eV": -5.74, "lower_mark_eV": -11.0, "upper_mark_eV": -2.0}, "F 2p": {"electrons_per_atom": 5.7, "centre_eV": -2.59, "lower_mark_eV": -4.7, "upper_mark_eV": -1.2}}, "shares_within_0.3_eV_of_the_valence_band_top_percent": {"N 2p": 41, "Te 5p": 27, "C 2p": 13, "H 1s": 7, "F 2p": 7, "Te 5s": 1, "S 3p": 1, "the rest": 3}, "shares_within_0.3_eV_of_the_conduction_band_bottom_percent": {"N 2p": 56, "Te 5p": 23, "C 2p": 15, "F 2p": 1, "the rest": 4}, "shares_of_the_highest_filled_state_percent": {"Te 5p": 49, "N 2p": 22, "C 2p": 18, "F 2p": 6, "H 1s": 2, "S 3p": 1, "the rest": 2}, "shares_of_the_lowest_empty_state_percent": {"N 2p": 57, "Te 5p": 22, "C 2p": 15, "F 2p": 1, "the rest": 4}}, "structure": {"cell": {"a": 7.608, "b": 9.65, "c": 10.768, "alpha": 77.31, "beta": 82.47, "gamma": 82.49}, "sites": [["C", "2i", -0.0009, 0.3243, 0.4062], ["C", "2i", 0.077, 0.7591, 0.1238], ["C", "2i", 0.1168, 0.7836, 0.5388], ["C", "2i", 0.1858, 0.0658, 0.8488], ["C", "2i", 0.2482, 0.8134, 0.6139], ["C", "2i", 0.2605, 0.7366, 0.7426], ["C", "2i", 0.2628, 0.3698, 0.0659], ["C", "2i", 0.3222, 0.3211, 0.596], ["C", "2i", 0.4643, 0.5917, 0.2996], ["C", "2i", 0.4782, 0.1884, 0.983], ["H", "2i", 0.0986, 0.7877, 0.0193], ["H", "2i", 0.1236, 0.6469, 0.1563], ["H", "2i", 0.0957, 0.0094, 0.8116], ["H", "2i", 0.1486, 0.8253, 0.1654], ["H", "2i", 0.1929, 0.0207, 0.9509], ["H", "2i", 0.1719, 0.4643, 0.0346], ["H", "2i", 0.1915, 0.2882, 0.1327], ["H", "2i", 0.224, 0.2456, 0.6078], ["H", "2i", 0.2617, 0.4284, 0.5559], ["H", "2i", 0.3179, 0.0563, 0.7963], ["H", "2i", 0.3665, 0.4, 0.1128], ["H", "2i", 0.3508, 0.637, 0.3563], ["H", "2i", 0.4147, 0.1047, 0.0529], ["H", "2i", 0.4339, 0.2909, 0.5294], ["H", "2i", 0.4227, 0.5876, 0.2079], ["H", "2i", 0.4127, 0.7801, 0.9766], ["H", "2i", 0.4697, 0.8494, 0.1041], ["H", "2i", 0.4947, 0.5172, 0.6505], ["N", "2i", 0.0876, 0.414, 0.3567], ["N", "2i", 0.1098, 0.855, 0.4213], ["N", "2i", 0.1117, 0.2158, 0.8296], ["N", "2i", 0.2739, 0.6713, 0.8455], ["N", "2i", 0.3558, 0.9081, 0.5598], ["N", "2i", 0.3499, 0.3149, 0.9538], ["N", "2i", 0.3936, 0.3145, 0.7178], ["Te", "2i", 0.2969, 0.9926, 0.3743], ["S", "2i", 0.2289, 0.3434, 0.8347], ["F", "2i", 0.1761, 0.0432, 0.1995]], "relaxed_in": "r²SCAN+rVV10", "starting_structure": "a measured one from the Crystallography Open Database"}, "ground_state": {"method": "r²SCAN+rVV10", "program": "our DFT code", "energy_above_hull_meV_per_atom": 324, "magnetic_order": "none"}, "notes_on_the_results": {"notes": ["What a shell has below the lowest energy that is counted, as in the 2s bands of N, O and F, is left out, so its count can be short. That limit may run through a band here, so the marks and centres of S 3p may depend on it.", "The remaining notes are on the crystal's structure and ground state.", "Its volume ends 6% smaller than in the measured structure from which it began. The calculation leaves out thermal and zero-point expansion."]}, "run_times": {"this_property": ["Our DFT code, r²SCAN+rVV10 single point with density of states (76 atoms, 36 k-points, 288-point k-mesh for the density of states): 4.2 min on 16 vCPUs (Intel Xeon)."]}}